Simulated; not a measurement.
{"material": "amorphous SiO₂/largely crystalline HfO₂ with an oxide layer of 50% Hg and 50% Zr", "family": "dipole layers between amorphous silica and largely crystalline hafnia", "design": {"dopant": "Zr", "codopant": "Hg", "share": 50}, "added_cations_1e14_per_cm2": {"Hg": 3.63, "Zr": 3.63}, "method": "Learned potentials made this structure. NEP89 quenched the two films, and PET-MAD relaxed them, and then, with every mass set to 25 u, melted the middle of the stack at 5000 K, held it at 3200 K for 4.5 ps, cooled it to 1400 K in 9 ps and then to 100 K, and relaxed it. r²SCAN at 500 eV (PAW, Γ point, dipole correction) then relaxed it for up to 12 steps, towards 0.12 eV/Å. Atoms tagged 0 stayed where the potentials put them, and those tagged 2 moved as one body. The undoped stacks' and crystalline oxides' values were calculated beforehand in the DFT code, with the same PAW files. A threshold shift is the vacuum step of a blank, which is the same stack with a layer of HfO₂, less this stack's.", "check_against_measurements": "This method missed its check: for six elements, differences between mean shifts were 0.32 V off, where 0.25 was allowed and predicting no change gives 0.44. That supports a large change's direction, and not its size. The other quantities are unchecked. No measured shift was compared for Hg. No measured shift was compared for Zr.", "limits": "There is no silicon channel, gate metal or fixed charge, and the layer was put at the interface by hand. The potentials have no explicit long-range electrostatics. PET-MAD's energies favour large dipoles more than r²SCAN's do, so it probably exaggerates differences between layers. The slab's free faces can set its gap. The melt's height is fixed by an assumed volume for each oxide, which the added thickness mostly repeats.", "note": "This is one small glass. Its step scatters from glass to glass by 0.6 to 1.2 V, depending on the layer, so only the mean of many is a prediction. A state's shares are as the DFT code divides it among the atoms, and another division would give other shares.", "zero_of_the_shifts": "The blank only adds HfO₂ to HfO₂, which should shift nothing, yet its vacuum step lies 0.26 ± 0.05 V from that of the stack with no layer, for an unknown cause. So the zero of these shifts is unsure by about that much, and those from the blank were mostly more negative than the measured ones.", "left_out_of_the_mean_because": "the gap was under 0.2 eV", "r2SCAN": {"vacuum_step_hafnia_less_silica_eV": -0.807, "slab_gap_eV": 0.057, "highest_filled_state_shares": {"Si": 0.0, "O": 0.95, "Hf": 0.03, "Zr": 0.01, "Hg": 0.0}, "lowest_empty_state_shares": {"Si": 0.0, "O": 0.96, "Hf": 0.03, "Zr": 0.0, "Hg": 0.0}, "threshold_shift_V": -0.72, "largest_force_left_eV_per_angstrom": 0.54, "dopants": {"Hg": {"effective_coordination_number": 1.8, "oxygen_bond_angstrom": 2.124, "share_of_its_oxygens_on_Si": 0.29, "share_of_its_oxygens_on_Hf": 0.71}, "Zr": {"effective_coordination_number": 4.88, "oxygen_bond_angstrom": 2.071, "share_of_its_oxygens_on_Si": 0.45, "share_of_its_oxygens_on_Hf": 0.55}}, "Si_O_Si_bridges": 41, "oxygens_on_one_Si": 14, "O_O_bonds": 0}, "structure_from_the_learned_potentials": {"cell_angstrom": [10.5, 10.5, 29.0], "elements": "Si O O O O O O O O O Si O Si O O Si Si Si O O O O Si O O O O O Si O O Si O O O Si Si O O O O O O O O Si O Si O O Si Si Si O Si Si Si Si O O Si O O Si O O O Si O O Si O O O Hf Hf Hf O O Hf Hf O O O O Hf O O O Hf O O Hf O O O Hf O O Hf Hf Hf O Hf O O O O Hf O Hf O O O Hf Hf O O O O Hf O Hf O Hf O O O O Hf O O O O O O O Hf O O O O Hf Hf O O O O O O O Zr Zr O Hg O Hg O Hg Zr Zr Hg O O", "tags": "10111111100010110000100100100100111111000100100010111111100011001100011121121111111122221112121212122121122122222111212221212212122211211121122211111111111111111111", "positions_angstrom": [[6.738, 4.267, 11.627], [1.604, 3.578, 8.558], [9.095, 1.526, 9.569], [2.084, 3.074, 11.026], [7.739, 5.496, 11.98], [8.089, 9.603, 9.641], [7.674, 0.05, 12.009], [5.693, 4.771, 10.449], [5.58, 9.658, 10.554], [5.848, 6.997, 8.92], [1.526, 3.075, 7.025], [8.261, 9.441, 5.293], [9.156, 2.556, 10.808], [1.726, 1.472, 6.959], [9.76, 7.193, 11.885], [0.441, 8.306, 11.774], [8.939, 3.014, 5.94], [4.393, 4.19, 6.967], [9.164, 0.213, 7.416], [5.529, 4.785, 5.908], [3.87, 1.098, 10.394], [5.599, 0.946, 6.122], [9.341, 0.075, 5.799], [0.234, 9.592, 12.682], [7.541, 5.536, 7.478], [2.897, 3.779, 6.361], [4.193, 1.187, 18.101], [0.413, 10.182, 5.537], [8.28, 0.438, 8.737], [1.869, 7.547, 12.079], [4.138, 5.215, 8.199], [7.196, 8.347, 5.926], [10.076, 3.797, 10.267], [7.248, 7.986, 11.585], [1.374, 0.661, 9.993], [2.386, 1.428, 11.036], [1.531, 9.617, 9.418], [6.064, 3.734, 12.994], [1.435, 9.415, 7.777], [3.192, 10.084, 5.889], [8.231, 4.339, 5.236], [9.884, 1.958, 12.093], [5.116, 2.912, 7.662], [6.744, 0.899, 8.452], [8.394, 6.662, 9.656], [7.1, 5.345, 5.918], [7.702, 2.66, 6.963], [7.386, 6.855, 8.422], [3.018, 9.194, 9.93], [7.171, 6.848, 5.238], [1.146, 4.007, 10.036], [4.872, 5.844, 9.527], [2.729, 1.884, 18.443], [7.635, 3.072, 11.014], [4.303, 10.156, 9.727], [8.334, 6.813, 11.279], [7.14, 9.461, 10.944], [1.708, 10.411, 6.521], [7.702, 8.119, 7.455], [9.097, 1.572, 5.148], [2.594, 6.253, 11.438], [3.256, 5.326, 12.606], [4.488, 10.1, 8.118], [6.295, 1.896, 7.26], [0.468, 8.688, 10.164], [2.221, 2.665, 17.132], [5.653, 8.899, 5.943], [4.717, 10.113, 6.509], [10.487, 3.394, 6.45], [1.519, 5.496, 10.48], [0.373, 5.533, 15.16], [3.819, 6.632, 10.442], [4.695, 5.951, 23.852], [0.55, 9.386, 20.103], [8.311, 0.742, 16.328], [6.134, 9.454, 22.325], [0.348, 3.195, 16.68], [5.883, 2.671, 20.225], [8.338, 7.498, 18.292], [9.729, 0.51, 19.433], [9.747, 7.642, 19.841], [6.618, 2.14, 16.299], [0.864, 2.214, 14.749], [7.808, 4.279, 18.325], [2.253, 5.953, 23.801], [0.883, 2.453, 22.32], [9.946, 9.452, 23.852], [5.019, 0.704, 22.034], [5.954, 5.049, 15.774], [4.453, 4.22, 19.915], [8.579, 9.406, 20.062], [10.268, 7.703, 22.037], [4.545, 7.545, 19.719], [5.02, 7.702, 22.039], [0.023, 7.095, 15.099], [10.269, 4.204, 22.036], [6.866, 5.793, 17.386], [2.253, 2.453, 23.793], [0.944, 4.888, 13.784], [8.799, 4.201, 23.429], [6.136, 2.452, 22.33], [5.588, 3.349, 14.904], [9.946, 5.952, 23.852], [7.13, 9.131, 18.667], [7.794, 6.903, 15.951], [5.019, 4.201, 22.038], [2.295, 0.7, 21.838], [2.948, 2.924, 19.646], [0.884, 5.954, 22.326], [2.253, 9.456, 23.799], [3.547, 4.2, 23.426], [7.504, 2.455, 23.808], [7.547, 4.198, 21.845], [3.064, 8.42, 18.762], [9.043, 4.156, 19.836], [1.533, 5.796, 18.402], [7.547, 0.708, 21.845], [9.652, 1.821, 17.409], [7.546, 7.702, 21.844], [4.694, 9.452, 23.849], [3.547, 0.701, 23.424], [5.225, 4.019, 18.088], [6.133, 5.951, 22.328], [1.532, 0.806, 18.801], [3.548, 7.701, 23.427], [7.504, 9.456, 23.799], [7.558, 0.724, 18.52], [2.297, 4.204, 21.839], [2.018, 9.746, 16.25], [8.798, 7.702, 23.428], [9.947, 2.451, 23.849], [10.268, 0.702, 22.034], [5.743, 7.426, 18.076], [0.861, 6.3, 20.209], [4.694, 2.45, 23.852], [7.067, 9.543, 16.584], [5.672, 5.895, 20.289], [1.522, 9.372, 18.106], [7.504, 5.954, 23.801], [9.786, 9.796, 17.696], [8.872, 5.988, 20.414], [2.296, 7.702, 21.843], [0.884, 9.453, 22.324], [8.799, 0.702, 23.428], [0.175, 4.296, 18.52], [9.77, 2.324, 20.252], [0.446, 7.504, 17.936], [9.388, 9.841, 15.165], [5.735, 9.188, 20.089], [8.533, 1.584, 14.532], [3.632, 3.589, 14.7], [5.976, 2.132, 18.276], [9.344, 8.135, 16.323], [1.496, 5.282, 16.375], [3.404, 0.279, 15.336], [3.369, 5.798, 19.157], [6.285, 0.625, 13.272], [2.254, 1.287, 12.632], [5.839, 8.204, 15.365], [2.148, 3.336, 13.507], [10.183, 0.791, 13.704], [4.361, 6.595, 13.976], [9.711, 4.527, 15.694], [4.841, 1.339, 14.404]]}, "structure_after_r2SCAN": {"cell_angstrom": [10.5, 10.5, 29.0], "elements": "Si O O O O O O O O O Si O Si O O Si Si Si O O O O Si O O O O O Si O O Si O O O Si Si O O O O O O O O Si O Si O O Si Si Si O Si Si Si Si O O Si O O Si O O O Si O O Si O O O Hf Hf Hf O O Hf Hf O O O O Hf O O O Hf O O Hf O O O Hf O O Hf Hf Hf O Hf O O O O Hf O Hf O O O Hf Hf O O O O Hf O Hf O Hf O O O O Hf O O O O O O O Hf O O O O Hf Hf O O O O O O O Zr Zr O Hg O Hg O Hg Zr Zr Hg O O", "tags": "10111111100010110000100100100100111111000100100010111111100011001100011121121111111122221112121212122121122122222111212221212212122211211121122211111111111111111111", "positions_angstrom": [[6.618, 4.23, 11.601], [1.604, 3.578, 8.558], [9.077, 1.563, 9.53], [1.9, 3.047, 10.979], [7.618, 5.458, 11.989], [8.114, 9.633, 9.691], [7.657, 0.002, 12.135], [5.631, 4.754, 10.409], [5.589, 9.753, 10.588], [5.848, 6.997, 8.92], [1.526, 3.075, 7.025], [8.261, 9.441, 5.293], [9.068, 2.607, 10.748], [1.726, 1.472, 6.959], [9.702, 7.108, 11.854], [0.359, 8.235, 11.728], [8.939, 3.014, 5.94], [4.393, 4.19, 6.967], [9.164, 0.213, 7.416], [5.529, 4.785, 5.908], [3.824, 1.152, 10.297], [5.599, 0.946, 6.122], [9.341, 0.075, 5.799], [0.061, 9.518, 12.632], [7.541, 5.536, 7.478], [2.897, 3.779, 6.361], [3.638, 1.092, 17.768], [0.413, 10.182, 5.537], [8.28, 0.438, 8.737], [1.791, 7.498, 12.052], [4.138, 5.215, 8.199], [7.196, 8.347, 5.926], [9.97, 3.857, 10.218], [7.212, 7.978, 11.57], [1.321, 0.636, 9.92], [2.332, 1.42, 10.934], [1.526, 9.587, 9.405], [5.85, 3.641, 12.889], [1.435, 9.415, 7.777], [3.192, 10.084, 5.889], [8.231, 4.339, 5.236], [9.774, 1.98, 12.041], [5.116, 2.912, 7.662], [6.744, 0.899, 8.452], [8.365, 6.632, 9.667], [7.1, 5.345, 5.918], [7.702, 2.66, 6.963], [7.386, 6.855, 8.422], [3.02, 9.213, 9.954], [7.171, 6.848, 5.238], [1.041, 4.038, 9.972], [4.844, 5.858, 9.516], [2.142, 1.703, 18.139], [7.538, 3.054, 10.976], [4.299, 10.187, 9.718], [8.253, 6.758, 11.285], [7.145, 9.466, 10.97], [1.708, 10.411, 6.521], [7.702, 8.119, 7.455], [9.097, 1.572, 5.148], [2.484, 6.203, 11.356], [2.936, 5.138, 12.494], [4.488, 10.1, 8.118], [6.295, 1.896, 7.26], [0.459, 8.642, 10.135], [1.589, 2.522, 16.87], [5.653, 8.899, 5.943], [4.717, 10.113, 6.509], [10.487, 3.394, 6.45], [1.424, 5.544, 10.32], [-0.066, 5.521, 14.898], [3.78, 6.604, 10.465], [3.882, 5.805, 23.58], [-0.234, 9.251, 19.81], [7.726, 0.597, 16.193], [5.321, 9.308, 22.054], [-0.262, 2.874, 16.297], [5.114, 2.476, 19.993], [7.424, 7.338, 18.226], [8.974, 0.408, 19.216], [8.921, 7.607, 19.582], [6.118, 2.03, 16.145], [0.432, 1.966, 14.502], [7.28, 4.208, 18.246], [1.44, 5.807, 23.529], [0.071, 2.308, 22.049], [9.133, 9.307, 23.58], [4.206, 0.558, 21.763], [5.354, 4.86, 15.63], [3.704, 4.036, 19.711], [7.776, 9.304, 19.837], [9.455, 7.558, 21.766], [3.69, 7.36, 19.451], [4.207, 7.556, 21.767], [-0.695, 7.0, 14.835], [9.456, 4.058, 21.764], [6.083, 5.609, 17.358], [1.44, 2.308, 23.522], [0.539, 4.807, 13.576], [7.987, 4.056, 23.158], [5.324, 2.307, 22.059], [5.142, 3.168, 14.692], [9.133, 5.807, 23.58], [6.285, 9.029, 18.49], [7.081, 6.667, 15.898], [4.206, 4.056, 21.766], [1.482, 0.555, 21.567], [2.308, 2.682, 19.392], [0.072, 5.808, 22.054], [1.441, 9.311, 23.527], [2.734, 4.055, 23.155], [6.692, 2.31, 23.536], [6.734, 4.053, 21.573], [2.025, 7.843, 18.316], [8.866, 4.125, 19.439], [0.926, 5.907, 17.981], [6.734, 0.562, 21.574], [9.031, 1.711, 17.332], [6.733, 7.557, 21.572], [3.882, 9.306, 23.578], [2.734, 0.555, 23.152], [4.617, 3.968, 17.916], [5.321, 5.806, 22.056], [1.026, 0.554, 18.487], [2.736, 7.556, 23.156], [6.691, 9.31, 23.527], [6.913, 0.625, 18.363], [1.484, 4.059, 21.568], [1.353, 9.688, 15.923], [7.986, 7.556, 23.156], [9.135, 2.306, 23.578], [9.455, 0.556, 21.762], [4.876, 7.322, 17.826], [-0.139, 5.953, 19.882], [3.882, 2.304, 23.581], [6.415, 9.414, 16.449], [4.922, 5.799, 19.993], [0.73, 9.252, 17.7], [6.692, 5.808, 23.529], [9.086, 9.713, 17.432], [8.204, 5.847, 20.347], [1.484, 7.557, 21.572], [0.071, 9.307, 22.052], [7.987, 0.557, 23.157], [-0.26, 4.247, 18.005], [9.346, 2.25, 19.973], [-0.492, 7.401, 17.674], [8.605, 9.664, 14.887], [4.82, 9.068, 19.828], [8.22, 1.648, 14.577], [3.187, 3.35, 14.494], [5.383, 2.062, 18.072], [8.564, 7.953, 16.056], [1.143, 5.595, 16.036], [2.899, 0.07, 15.018], [2.532, 5.566, 19.121], [6.006, 0.476, 13.185], [2.219, 1.225, 12.512], [5.072, 8.152, 15.288], [1.702, 3.175, 13.288], [9.622, 0.614, 13.521], [3.726, 6.376, 14.052], [9.355, 4.448, 15.456], [4.489, 1.1, 14.259]]}, "run_times": ["melt and quench of 2 cells with the learned potential PET-MAD, 64 runs (164 atoms): 2,432 to 6,068 s each on 4 vCPUs (AMD EPYC, Intel Xeon).", "r²SCAN relaxation, 117 runs (164 atoms): 139 to 2,108 s each on 16 vCPUs (AMD EPYC, Intel Xeon).", "HSE06 single point, 2 runs (164 atoms): 415 to 482 s each on 16 vCPUs (AMD EPYC)."]}